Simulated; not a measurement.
{"formula": "La5Al2Sn5", "space_group": "C2/m", "property": "optical response and colour of a metal", "method": {"name": "r²SCAN", "program": "dft", "known_error": "In our tests on 21 metals, its reflectance near 633 nm missed the measured one by 4 percentage points in the median, but by 19 to 28 in copper, TiN and AuAl₂, and in an earlier test by 38 in VN."}, "notes": ["The spectrum is that of independent particles, without local fields or spin–orbit coupling. The free electrons' damping isn't calculated, but taken as 0.1 eV. The transitions between bands are smeared by 0.1 eV, and their lifetimes, which would smooth peaks and dips, are left out.", "A reflectance is a flat surface's at normal incidence, and the colour is that of its mirror reflection in daylight. They and ε are means over polarisations. The film is free-standing and has that mean ε, and the sunlight is AM1.5G. The sphere is far smaller than the wavelength, and a value for a range is a mean over photon energy.", "r²SCAN misplaces the f levels of La, so the transitions from or to them are unreliable.", "The lowest plasmon is taken as the first energy at which ε₁ rises through zero with an ε₂ under 2, or under 5 if that zero is sharp. The strongest peak of energy loss can lie far higher. Over 8 eV ε₁ often grazes zero, so the plasmon can be many eV wide, and another zero could have counted. Its energy hasn't been tested against measurement."], "values": {"unscreened_plasma_energy_of_free_electrons_eV": 2.27, "least_unscreened_plasma_energy_over_polarisations_eV": 2.11, "polarisation_of_plasmon_and_onset": "in the direction in which the crystal conducts best", "lowest_plasmon_eV": 12.97, "interband_onset_eV": null, "reflectance_percent": {"450 nm": 48, "550 nm": 49, "633 nm": 51, "650 nm": 51}, "permittivity_at_633_nm": {"ε1": 1.7, "ε2": 18}, "interband_ε2": {"0.5 eV": 34, "0.75 eV": 32, "1 eV": 31, "1.25 eV": 30, "1.5 eV": 24, "2 eV": 17, "3 eV": 14, "5 eV": 8.2}, "colour_CIELAB": {"L*": 75, "a*": 1, "b*": 1, "C*": 2}, "sunlight_absorbed_by_an_opaque_piece_percent": 47, "daylight_through_a_10_nm_film_percent": 27, "width_of_hyperbolic_range_eV": 0.0, "absorption_of_a_small_sphere_in_water_um2_per_um3": {"400 to 700 nm": 16, "700 to 1350 nm": 5.3}, "mean_interband_ε2_from_800_to_2500_nm": 30}, "structure": {"cell": {"a": 16.416, "b": 4.558, "c": 12.559, "beta": 130.48}, "sites": [["La", "2a", 0, 0, 0], ["La", "4i", 0.1088, 0, 0.4231], ["La", "4i", 0.1978, 0, 0.827], ["Al", "4i", 0.3586, 0, 0.7419], ["Sn", "2d", 0, 0.5, 0.5], ["Sn", "4i", 0.2528, 0, 0.3161], ["Sn", "4i", 0.4358, 0, 0.1435]], "relaxed_in": "r²SCAN", "starting_structure": "a calculated one from the Alexandria database"}, "ground_state": {"method": "r²SCAN", "program": "dft", "energy_above_hull_meV_per_atom": 29, "magnetic_order": "none"}, "notes_on_the_results": {"notes": ["The free electrons' plasma energy is 2.27 eV (2.5 at 3° from c, 2.2 along b and 2.1 nearly perpendicular to the bc plane). The plasmon is given for light polarised in the direction in which the crystal conducts best. That polarisation's ε₁ first rises through zero at 0.43 eV, but with an ε₂ of 46 that is too damped to count as a plasmon. The lowest zero that is sharp, or has little loss, is the plasmon at 12.97 eV.", "For light polarised in the direction in which the crystal conducts best, the ε₂ of the transitions between bands is already over 1 at 0.3 eV, the lowest energy that is looked at, so no onset is given. A clear window, in which it stays under 1 just above the plasmon, is looked for only where the plasmon lies under 5 eV.", "At 633 nm, by axis, ε is −2.3 + 20i at 56° from a, −0.50 + 16i at 16° from c and 7.9 + 17i along b. Depending on the polarisation, the reflectance runs from 45 to 56%, a contrast of 11 points.", "The absorption of a small sphere of it in water has no strong, clear peak between 0.5 and 5 eV, but rises to 64 μm² per μm³ by 5 eV. The sphere's plasmon needs ε₁ near −3.5 and a small ε₂.", "From 1.12 eV to 4.14 eV, ε₁ is negative for one polarisation and positive for another, and that is the widest of several such stretches. But to count as hyperbolic it has to be larger in size than ε₂ in both, and no such range is 0.05 eV wide. Within that stretch it comes nearest at 1.28 eV, where ε is −4.4 + 25i at 5° from c and 6.3 + 20i along b."]}, "run_times": {"this_property": ["r²SCAN single point with independent-particle optics (12 atoms, 180 k-points, 90-point k-mesh for the optics, 224 bands, k·p interpolation between the k-points): 79 s on 16 vCPUs (AMD EPYC)."]}}